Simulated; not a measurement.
{"formula": "RhAs3", "space_group": "Im-3", "property": "relaxed structure and ground state", "method": {"name": "LAK", "program": "VASP 6.6.1", "in_general": "The crystal is relaxed with density functional theory in VASP, a plane-wave PAW code, using LAK, a meta-GGA functional, with spin. DFT starts from a learned potential's guess (PET-MAD or PET-OMat) where that lies near the starting structure, and from the starting structure too where the guess goes far. A few collinear magnetic orders are tried wherever a moment survives, and the relaxation keeps the starting symmetry unless such an order lowers it. All this is at 0 K, for perfectly ordered crystals, without zero-point energy, spin–orbit coupling, a Hubbard U or long-range dispersion forces. VASP gives the energies, forces and stresses, and our own optimiser moves the atoms and the cell, with the stress corrected for the finite cutoff."}, "values": {"volume_Å3_per_atom": 20.09, "density_g_per_cm3": 6.77, "formation_energy_eV_per_atom": -0.427, "band_gap_eV": 0.0, "magnetic_order": "none"}, "structure": {"cell": {"a": 8.631}, "sites": [["Rh", "8c", 0.25, 0.25, 0.25], ["As", "24g", 0, 0.1447, 0.3501]], "relaxed_in": "LAK", "starting_structure": "a measured one from the Crystallography Open Database", "before_relaxation": {"space_group": "Im-3", "cell": {"a": 8.451}, "sites": [["Rh", "8c", 0.25, 0.25, 0.25], ["As", "24g", 0, 0.1459, 0.3483]]}}, "measured": ["Measured at an unlisted temperature: a = 8.451 Å (Acta Chemica Scandinavica A 28, 99, 1974; COD 9015095). The relaxed volume is 6.5% larger. In the measured cell, the relaxed fractional coordinates put every atom within 0.02 Å of its measured place."], "notes_on_the_results": {"notes": ["Relaxed RhAs₃: space group Im-3, 16 atoms in the primitive cell, 20.09 Å³ per atom, 6.77 g/cm³", "Neighbours: Rh has 6 As at 2.50 Å [RhAs₆ octahedron, angles 84 to 96°]. As has 2 Rh at 2.50 Å and 2 As at 2.50 and 2.59 Å.", "Formation energy: −0.427 eV per atom, from fcc Rh (space group Fm-3m) and grey As (space group R-3m).", "Magnetism: no moments survive from a start with parallel spins.", "Band gap (LAK): none, or under 0.05 eV, as the valence and conduction bands touch or nearly do. The density of states at the Fermi level, averaged over about 0.1 eV, is under 0.02 per eV per atom."]}, "run_times": {"this_calculation": ["VASP, LAK single point (16 atoms, 3×3×3 k-mesh, spin-polarised, light settings): 4.0 min on 4 vCPUs (AMD EPYC).", "VASP, LAK single point (16 atoms, 6×6×6 k-mesh): 2.9 min on 16 vCPUs (AMD EPYC).", "The learned potential PET-OMat, finite-difference Hessian to precondition DFT's relaxation (16 atoms): 12 s on 4 vCPUs (AMD EPYC).", "VASP, LAK relaxation (16 atoms, 4×4×4 k-mesh, 4 steps): 4.5 min on 16 vCPUs (AMD EPYC).", "VASP, LAK single point with band energies (16 atoms, 6×6×6 k-mesh, bands at 126 k-points): 16 min on 16 vCPUs (AMD EPYC).", "Together these used 6.5 vCPU-hours."]}}